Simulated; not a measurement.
{"formula": "Hf", "space_group": "P6_3/mmc", "property": "relaxed structure and ground state", "method": {"name": "vdW-DF3-opt2", "program": "VASP 6.6.1", "in_general": "The crystal is relaxed with density functional theory in VASP, a plane-wave PAW code, using vdW-DF3-opt2, a nonlocal van der Waals functional, with spin. DFT starts from a learned potential's guess (PET-MAD or PET-OMat) where that lies near the starting structure, and from the starting structure too where the guess goes far. A few collinear magnetic orders are tried wherever a moment survives, and the relaxation keeps the starting symmetry unless such an order lowers it. All this is at 0 K, for perfectly ordered crystals, without zero-point energy, spin–orbit coupling or a Hubbard U. VASP gives the energies, forces and stresses, and our own optimiser moves the atoms and the cell, with the stress corrected for the finite cutoff."}, "values": {"volume_Å3_per_atom": 21.8, "density_g_per_cm3": 13.6, "formation_energy_eV_per_atom": 0.0, "band_gap_eV": 0.0, "magnetic_order": "none"}, "structure": {"cell": {"a": 3.168, "c": 5.015}, "sites": [["Hf", "2c", "1/3", "2/3", 0.25]], "relaxed_in": "vdW-DF3-opt2", "starting_structure": "a measured one from the Crystallography Open Database", "before_relaxation": {"space_group": "P6_3/mmc", "cell": {"a": 3.196, "c": 5.051}, "sites": [["Hf", "2c", "1/3", "2/3", 0.25]]}}, "measured": ["Measured at an unlisted temperature: a = 3.196 Å and c = 5.051 Å (Russell, Journal of Applied Physics 24, 232, 1953; COD 1539076). The relaxed volume is 2.4% smaller."], "notes_on_the_results": {"notes": ["Relaxed Hf: space group P6_3/mmc, 2 atoms in the primitive cell, 21.80 Å³ per atom, 13.60 g/cm³", "Neighbours: Hf has 12 Hf (6 at 3.10 and 6 at 3.17 Å) [anticuboctahedron].", "Formation energy: 0.000 eV per atom, from hcp Hf (space group P6_3/mmc).", "Magnetism: no moments. No lower state came from starting with parallel spins.", "Band gap (vdW-DF3-opt2): none, so it is a metal. The density of states at the Fermi level, averaged over about 0.1 eV, is 0.72 per eV per atom."]}, "run_times": {"this_calculation": ["VASP, vdW-DF3-opt2 single point, 3 runs (2 atoms, light settings): from 12 s (144 k-points, spin-polarised) to 34 s (1,152 k-points, spin-polarised) on 16 vCPUs, summing to 58 s.", "The learned potential PET-OMat, finite-difference Hessian to precondition DFT's relaxation, 2 runs (2 atoms): 8 to 9 s each on 4 vCPUs (AMD EPYC).", "VASP, vdW-DF3-opt2 relaxation, 2 runs (2 atoms, 3 steps): 35 s (1,176 k-points) and 75 s (3,179 k-points) on 16 vCPUs (AMD EPYC).", "VASP, vdW-DF3-opt2 single point with band energies (2 atoms, 1,152 k-points, bands at 222 k-points): 27 s on 16 vCPUs (Intel Xeon).", "Together these used 53 vCPU-minutes."]}}